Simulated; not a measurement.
{"formula": "Co4Ga3Al", "space_group": "P4/mmm", "property": "electron–phonon coupling and superconductivity", "method": {"name": "An attempt at harmonic phonons and their coupling to the electrons by linear response in r²SCAN, without spin–orbit coupling, and then at the isotropic Eliashberg equations, with an assumed μ* of 0.13, the conventional value (arXiv:cond-mat/9604124), which we take at the phonons' root mean square energy", "program": "dft", "known_error": "In our tests on 39 superconductors it gave 0.3 to 5.5 times the measured transition temperature, and typically 1.3 times, on 20 its λ was typically 1.5 times the value inferred from experiment, and a few metals that hardly superconduct, or don't, got transitions of up to 12 K."}, "notes": ["The remaining notes are on the crystal's structure and ground state.", "r²SCAN can give a metal moments that are too large, or that the real one lacks, and can choose the wrong order."], "caution": "Some of these results are doubtful; see the notes after them.", "values": {"electron_phonon_coupling_lambda": null, "superconducting_temperature_K": null}, "structure": {"cell": {"a": 2.872, "c": 11.195}, "sites": [["Co", "2g", 0, 0, 0.1257], ["Co", "2g", 0, 0, 0.3747], ["Ga", "1c", 0.5, 0.5, 0], ["Ga", "2h", 0.5, 0.5, 0.2513], ["Al", "1d", 0.5, 0.5, 0.5]], "relaxed_in": "r²SCAN", "starting_structure": "a calculated one from the Alexandria database"}, "ground_state": {"method": "r²SCAN", "program": "dft", "energy_above_hull_meV_per_atom": 0, "magnetic_order": "antiferromagnetic"}, "notes_on_the_results": {"notes": ["No value is given. The ground state has moments, which a run in PBEsol didn't keep, and this calculation is of the crystal without them.", "The run's numbers follow all the same. They may be far off.", "The DFT code relaxed the crystal again in r²SCAN, where its volume is 0.9% smaller and its cell's proportions change by 3%. Linear response gave its harmonic phonons and their coupling to the electrons, on a mesh that stands for a supercell 11 Å wide. The electrons' smearing of 0.4 eV, with which the phonons were calculated, can hide a weak charge-density wave. For the sums over the Fermi surface, the phonons and their coupling were interpolated onto a much denser mesh.", "Coupling: λ = 0.09, with 0.39 states per eV per atom at r²SCAN's Fermi level. The phonons that couple have a logarithmic mean of 20.4 meV and a root mean square of 24.5 meV, so λ⟨ω²⟩ = 55 meV². That product goes inversely as the mass of the atoms that move, so it weighs light atoms most, and compares the strength of scattering only between crystals of like masses. The highest phonon is 49.1 meV.", "Phonons under 23.7 meV give half of λ. By wavevector, the 34% of the zone that couples most strongly gives half. The three lowest of the 24 branches give 22%. By the atoms that move, Co gives 0.05, Ga gives 0.03 and Al gives 0.01.", "Transition: the isotropic Eliashberg equations give none down to 0.1 K with an assumed repulsion of μ* = 0.13, or even 0.10.", "The coupling makes the electrons 1 + λ = 1.09 times as heavy, and with that their heat capacity over the temperature is γ = 7.96 mJ/(mol K²) per formula unit. The bands alone give a plasma energy of E = 3.9 eV and a Fermi speed of v = 0.41 × 10⁶ m/s, in the mean over directions. With no isotropic transition, no gap, penetration depth or coherence length is given.", "With an eighth of the points on the mesh for the Fermi surface, λ comes out 2% lower. The full mesh's density of states is within 3% of the converged one. The phonons' own mesh wasn't refined. At q = (0, 0, 0.5), q = (0.5, 0, 0.5) and q = (0.5, 0.5, 0.5) in the reciprocal axes of the cell that is given, where a distortion would double the primitive cell, the phonons are merely interpolated, so an instability there could be missed."]}, "run_times": {"this_property": ["r²SCAN single point, 2 runs (8 atoms): 6 s (98 k-points) and 12 s (864 k-points) on 4 vCPUs (AMD EPYC).", "r²SCAN relaxation (8 atoms, 392 k-points, 6 steps): 16 s on 4 vCPUs (AMD EPYC).", "r²SCAN DFPT electron–phonon coupling with its ground state, Boltzmann resistivity and Eliashberg equations (8 atoms, 432 k-points, 16-point q-mesh, 8,192-point fine k- and q-mesh): 13 min on 60 vCPUs (AMD EPYC).", "Together these used 13 vCPU-hours."]}}